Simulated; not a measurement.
{"formula": "AcCd3P3", "space_group": "P6_3/mmc", "property": "refractive index and optical absorption", "method": {"name": "r²SCAN+rVV10 by independent particles, moved to HSE06's gap, without excitons, local fields, phonons or spin–orbit coupling", "program": "dft", "known_error": "In our tests on 54 crystals with direct gaps over 1.2 eV, it missed the refractive index measured below the gap by 3% on average, while Abbe numbers were about a quarter too high, and absorption near the edge was often only half the measured."}, "notes": ["The onsets share the error of HSE06's gap. In our tests on 150 semiconductors to which it gave 1 to 4 eV, HSE06 missed the measured gap by 0.3 eV on average, and was up to about 1 eV too narrow in ionic ones."], "caution": "Some of these results are doubtful; see the notes after them.", "values": {"refractive_index_at_long_wavelengths": 3.22, "electronic_permittivity": 10.4, "refractive_index_at_589_nm": 3.8, "refractive_index_at_589_nm_by_polarisation": {"across c": 3.78, "along c": 3.86}, "birefringence_at_long_wavelengths": 0.133, "birefringence_at_589_nm": 0.08, "abbe_number": null, "onset_of_direct_absorption_at_1_per_μm_eV": 1.71, "onset_above_band_gap_eV": 0.54, "onset_of_direct_absorption_at_10_per_μm_eV": 2.38, "direct_absorption_at_589_nm_per_μm": 4.9, "efficiency_of_an_ideal_solar_cell_0.5_μm_thick_by_direct_absorption_percent": 19.5}, "structure": {"cell": {"a": 4.339, "c": 21.459}, "sites": [["Ac", "2a", 0, 0, 0], ["Cd", "2c", "1/3", "2/3", 0.25], ["Cd", "4f", "1/3", "2/3", 0.63], ["P", "2d", "1/3", "2/3", 0.75], ["P", "4f", "1/3", "2/3", 0.0837]], "relaxed_in": "r²SCAN+rVV10", "starting_structure": "a guess, made by putting other elements into another crystal's structure, and relaxing or resizing it with learned potentials"}, "ground_state": {"method": "r²SCAN+rVV10", "program": "dft", "energy_above_hull_meV_per_atom": 0, "magnetic_order": "none"}, "notes_on_the_results": {"notes": ["Every transition is moved up by 0.36 eV, which makes the least direct gap 1.29 eV, as in HSE06. The band gap in HSE06 is 1.17 eV, and without phonons nothing is absorbed between the two.", "The transition across r²SCAN+rVV10's least direct gap, at Γ, is weak: its Kane energy 2|p|²/m is 0.85 eV, as a mean over polarisations (1.3 across c and 0.00 along c). That is summed over the 2 transitions within about 0.03 eV of the lowest. The first transition at that point whose mean Kane energy is 1 eV or more lies 0.40 eV higher.", "Direct absorption that is under 1 per μm, but can still matter in a thick piece, begins at the least direct gap of 1.29 eV.", "Some polarisation reaches 1 per μm at 1.69 eV, and at 2.08 eV all of them do, a spread of 0.39 eV. By axis, it is first reached at 1.69 eV across c and 2.08 eV along c.", "Up to 8 eV, the mean ε₂, smoothed by 0.1 eV, has peaks of 16 at 3.1 eV, 16 at 3.8 eV and 15 at 4.5 eV.", "Light of 589 nm lies above the direct gap, so the index there is the real part of a complex one, which we haven't tested and which can change fast with the wavelength. The mean index rises by 0.4150 from 656 to 486 nm, for an Abbe number of 6.8, which doesn't count, since the crystal absorbs at or near those wavelengths.", "Sunlight (AM1.5G) offers 41.6 mA/cm² above the band gap of 1.17 eV, of which a film 500 nm thick on a mirror, with no reflection at its front, absorbs 24.6 by direct transitions. With only the radiative loss of a perfect absorber with that gap, a film's efficiency would be 19.5%.", "The remaining notes are on the crystal's structure and ground state.", "At its size, the gap in r²SCAN+rVV10 is typically 20 to 40% too narrow, by our tests, and can be under half the real one."]}, "run_times": {"this_property": ["HSE06 single point with band energies (14 atoms, 25 k-points, bands at 3 k-points): 18 s on 32 vCPUs (Intel Xeon).", "r²SCAN+rVV10 single point with independent-particle optics, 2 runs (14 atoms, 128 k-points): 76 s (1 k-point for the optics, 46 empty bands) and 24 min (88 empty bands, k·p interpolation between the k-points) on 4 vCPUs (Intel Xeon).", "Together these used 1.8 vCPU-hours."]}}